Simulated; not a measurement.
{"formula": "Nb12Pt3In", "space_group": "Pmmm", "property": "electric field gradients and quadrupole couplings", "method": {"name": "r²SCAN", "program": "dft", "known_error": "These runs use's own PAW data, which differ from the ground state's."}, "notes": ["The gradients are for atoms at rest. Vzz is the tensor's principal value of largest size. A coupling is the size of eQVzz/h, for the isotope's tabulated quadrupole moment Q (Stone, IAEA, INDC(NDS)-0833, 2021). A site's number counts its element's sites in the structure's order.", "Spin–orbit coupling is left out, which can move the gradients at and beside Pt and In. In our tests it moved some heavy elements' by next to nothing, and Bi's in Bi₂Se₃ by over half."], "caution": "Some of these results are doubtful; see the notes after them.", "structure": {"cell": {"a": 5.19, "b": 5.192, "c": 10.46}, "sites": [["Nb", "2i", 0.2491, 0, 0], ["Nb", "2j", 0.2411, 0, 0.5], ["Nb", "2r", 0, 0.5, 0.1203], ["Nb", "2r", 0, 0.5, 0.3658], ["Nb", "4v", 0.5, 0.2459, 0.2472], ["Pt", "1f", 0.5, 0.5, 0], ["Pt", "2q", 0, 0, 0.246], ["In", "1h", 0.5, 0.5, 0.5]], "relaxed_in": "r²SCAN", "starting_structure": "a guess, made by putting other elements into another crystal's structure, and relaxing or resizing it with learned potentials"}, "values": {"sites": {"Nb1": {"Vzz_1e21_V_per_m2": 5.37, "asymmetry": 0.09, "isotope": "93Nb", "quadrupole_coupling_size_MHz": 41.6, "highest_NQR_line_MHz": 6.92}, "Nb2": {"Vzz_1e21_V_per_m2": 10.7, "asymmetry": 0.4, "isotope": "93Nb", "quadrupole_coupling_size_MHz": 83.0, "highest_NQR_line_MHz": 13.7}, "Nb3": {"Vzz_1e21_V_per_m2": 10.6, "asymmetry": 0.23, "isotope": "93Nb", "quadrupole_coupling_size_MHz": 82.1, "highest_NQR_line_MHz": 13.6}, "Nb4": {"Vzz_1e21_V_per_m2": -3.62, "asymmetry": 0.53, "isotope": "93Nb", "quadrupole_coupling_size_MHz": 28.0, "highest_NQR_line_MHz": 4.56}, "Nb5": {"Vzz_1e21_V_per_m2": 7.32, "asymmetry": 0.5, "isotope": "93Nb", "quadrupole_coupling_size_MHz": 56.6, "highest_NQR_line_MHz": 9.24}, "Pt1": {"Vzz_1e21_V_per_m2": 0.68, "asymmetry": 0.43, "Vzz_axis": "along b"}, "Pt2": {"Vzz_1e21_V_per_m2": -1.98, "asymmetry": 0.43, "Vzz_axis": "along b"}, "In": {"Vzz_1e21_V_per_m2": -0.88, "asymmetry": 0.29, "isotope": "115In", "quadrupole_coupling_size_MHz": 16.4, "highest_NQR_line_MHz": 2.71}}}, "ground_state": {"method": "r²SCAN", "program": "dft", "energy_above_hull_meV_per_atom": 14, "magnetic_order": "none"}, "notes_on_the_results": {"notes": ["At Pt1, a coarser mesh of k-points changes the gradient by 14%.", "By Löwdin's projections in the DFT code, Pt1's d orbitals hold 8.74 electrons, and dxy + dx²−y² − (dxz + dyz)/2 − dz² is 0.00, with z along the axis of Vzz; Pt2's d orbitals hold 8.72 electrons, and dxy + dx²−y² − (dxz + dyz)/2 − dz² is −0.01, with z along the axis of Vzz. These counts move charge from anions to cations, so they compare only between sites with like neighbours, and to about 0.03 electron. A positive imbalance makes Vzz more positive, but uneven p orbitals, which aren't counted, often outweigh it.", "The gradient at Pt1 and Pt2 is what is left of large parts that cancel.", "At Nb1, Nb2, Nb3, Nb4, Nb5 and In, a coarser mesh of k-points may change the gradient by up to a quarter, or by 0.04 × 10²¹ V/m² where it is small.", "We haven't compared a gradient at Pt1 and Pt2 with measurement, so the known error doesn't cover it."]}, "run_times": {"this_property": ["r²SCAN single point with electric field gradients (16 atoms, 648 k-points): 2.4 min on 4 vCPUs (Intel Xeon).", "r²SCAN single point with electric field gradients on a coarser k-mesh as a check (16 atoms, 294 k-points): 69 s on 4 vCPUs (Intel Xeon).", "r²SCAN single point (16 atoms, 294 k-points): 26 s on 16 vCPUs (Intel Xeon).", "Together these used 21 vCPU-minutes."]}}